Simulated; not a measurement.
{"formula": "K3Na2SnBi3", "space_group": "Ibca", "property": "orbital make-up of the electronic states", "method": {"name": "r²SCAN+rVV10, with Löwdin's projections of the states", "program": "our DFT code", "known_error": "In our tests on 61 crystals, our DFT code and VASP agreed within 0.05 eV on a centre and 1 point on a share nine times in ten, but another choice of orbitals often changes a share by 10 to 60% of itself, and typically moves a centre by 0.1 eV, or by 0.3 for an early metal's d and 0.7 for a metal's p."}, "notes": ["Our DFT code projects the states on free atoms' orbitals, made orthogonal by Löwdin's method, and our own script averages over energy, so counts and shares are approximate.", "A shell's centre is the mean energy of the middle 80% of its filled states, over all its element's atoms, and its marks are the means around their 10% and 90% points. Its count includes its share of the bonds, so a formally empty shell has one too.", "Energies are from the valence-band top, and states are counted down to −17 eV. A shell may have gaps between its marks, so its centre is a mean and needn't be a level. Weight in a distant band can pull a mark far out, and the centre too.", "The shares of the highest filled and the lowest empty state are means over any states that are degenerate with them. Those within 0.3 eV can differ, since a flatter band nearby can outweigh that state.", "The rest of the states lies in shells that aren't named, such as most elements' outer s, or in no orbital, as between the atoms. Most metals' empty p shells aren't projected on, so their neighbours' counts and shares take in part of that weight.", "These states are calculated without spin–orbit coupling, which would split Bi 6p and Sn 5p, and could mix or swap the make-up of the band edges.", "The remaining notes are on the crystal's structure and ground state.", "Without spin–orbit coupling, the gap in r²SCAN+rVV10 of a compound of Pb, Bi or Po can be far wider than the real one, as it is in PbTe and Bi₂Te₃.", "With spin–orbit coupling a gap in r²SCAN+rVV10 is usually too narrow, so it needn't be nearer the real one than the gap without."], "values": {"filled_shells": {"K 3p": {"electrons_per_atom": 6.0, "centre_eV": -14.82, "lower_mark_eV": -14.9, "upper_mark_eV": -14.8}, "Sn 5s": {"electrons_per_atom": 1.4, "centre_eV": -7.17, "lower_mark_eV": -10.8, "upper_mark_eV": -6.2}, "Sn 5p": {"electrons_per_atom": 2.5, "centre_eV": null, "lower_mark_eV": null, "upper_mark_eV": -1.5}, "Bi 6s": {"electrons_per_atom": 1.8, "centre_eV": -10.12, "lower_mark_eV": -10.9, "upper_mark_eV": -7.7}, "Bi 6p": {"electrons_per_atom": 4.2, "centre_eV": -1.23, "lower_mark_eV": -3.2, "upper_mark_eV": -0.3}}, "shares_within_0.3_eV_of_the_valence_band_top_percent": {"Bi 6p": 95, "Sn 5p": 1, "the rest": 4}, "shares_within_0.3_eV_of_the_conduction_band_bottom_percent": {"Bi 6p": 57, "Bi 6s": 9, "Sn 5s": 9, "Sn 5p": 1, "the rest": 24}, "shares_of_the_highest_filled_state_percent": {"Bi 6p": 97, "Sn 5p": 1, "the rest": 3}, "shares_of_the_lowest_empty_state_percent": {"Bi 6p": 40, "Bi 6s": 15, "Sn 5s": 7, "Sn 5p": 1, "the rest": 37}}, "structure": {"cell": {"a": 7.137, "b": 16.844, "c": 21.451}, "sites": [["K", "8d", 0.25, 0.0766, 0], ["K", "16f", 0.2171, 0.0783, 0.3343], ["Na", "8e", 0, 0.25, 0.2528], ["Na", "8e", 0, 0.25, 0.412], ["Sn", "8e", 0, 0.25, 0.0825], ["Bi", "8d", 0.25, 0.3529, 0], ["Bi", "16f", 0.2124, 0.1371, 0.1601]], "relaxed_in": "r²SCAN+rVV10", "starting_structure": "a calculated one from the Materials Project"}, "ground_state": {"method": "r²SCAN+rVV10", "program": "our DFT code", "energy_above_hull_meV_per_atom": 0, "magnetic_order": "none"}, "notes_on_the_results": {"notes": ["Part of Sn 5p lies far down, among the s bands, which pull its lower mark down to −8.7 eV, and can pull its centre too, which comes out at −2.85 eV, so neither is given as a value.", "The highest energy at which K 3p holds most of the states is −14.72 eV, and the next band begins 3.60 eV above that."]}, "run_times": {"this_property": ["Our DFT code, r²SCAN+rVV10 single point with density of states (36 atoms, 5×5×5 k-mesh, 9×9×9 k-mesh for the density of states): 7.9 min on 16 vCPUs (AMD EPYC)."]}}